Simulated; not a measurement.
{"series": "exchange with a surface group, as the site's atoms change (reaction: Si₃H₈(g) + H* → Si₂H₅* + SiH₄(g); crystal: Ge; face: (001)-2×1; cover of the other sites: H)", "what_changes": "the site's atoms", "about": "These values are gathered from the members' own records, and the series may have further members that aren't given here. A pair of members is compared in the methods that have both. The methods disagree on it if two put it in opposite orders, each by more than any stated margin, and it's otherwise too close to tell if one is within that margin. Signs are counted likewise. A percentage is null where the mean size is within the margin. Agreement between methods doesn't show that they're right.", "quantities": [{"quantity": "the barrier from the lowest earlier minimum on the surface to the saddle, in eV", "methods_and_checks": ["Plane-wave PAW DFT on slabs in the DFT code, with no zero-point terms. A learned potential proposed the structures, r²SCAN+rVV10 converged them, and any other method is a single point on those. This sort of step hasn't been checked against measurements. Where 17 of our saddles' energies from the gas were set against experiments, mostly for small molecules on silicon and metals, r²SCAN+rVV10 was off by 0.38 eV on average (70% of their mean size), and too low in 16. On the same structures the error was 0.30 eV (55%) in rev-vdW-DF2, 0.28 eV (51%) in RPBE. RPBE has no dispersion term, so can put a state that dispersion binds, as it does a large adsorbed molecule, far too high. The methods' agreement is therefore also counted without it. A value “on a cluster” is a hybrid's on the slab, corrected to the named method on a cluster that is cut from it, and so isn't independent of that hybrid's."], "members": [{"member": "at a surface Ge atom", "r²SCAN+rVV10": 1.85, "CCSD(T) on a cluster": 2.03, "HSE06-D3(BJ)": 1.85, "rev-vdW-DF2": 1.68, "RPBE": 1.52, "ωB97M-V": 1.94}, {"member": "at a surface Sn atom next to Ge", "note": "Its own record lists a doubt.", "r²SCAN+rVV10": 1.75, "CCSD(T) on a cluster": 1.86, "HSE06-D3(BJ)": 1.74, "rev-vdW-DF2": 1.63, "RPBE": 1.57, "ωB97M-V": 1.75}], "agreement": {"margin": 0.03, "all methods but CCSD(T) on a cluster and RPBE": {"on_each_member's_sign": {"agree": 2, "disagree": 0}, "on_each_pair's_order": {"agree": 1, "disagree": 0}}, "all methods": {"on_each_member's_sign": {"agree": 2, "disagree": 0}, "on_each_pair's_order": {"agree": 0, "disagree": 1}}, "HSE06-D3(BJ) against r²SCAN+rVV10": {"on_each_member's_sign": {"agree": 2, "disagree": 0}, "on_each_pair's_order": {"agree": 1, "disagree": 0}, "mean_difference": -0.005, "mean_absolute_difference_as_percent_of_the_mean_size": 0.3, "mean_absolute_difference_in_changes_between_members_as_percent_of_their_mean_size": 10.0}, "rev-vdW-DF2 against r²SCAN+rVV10": {"on_each_member's_sign": {"agree": 2, "disagree": 0}, "on_each_pair's_order": {"agree": 1, "disagree": 0}, "mean_difference": -0.145, "mean_absolute_difference_as_percent_of_the_mean_size": 8.1, "mean_absolute_difference_in_changes_between_members_as_percent_of_their_mean_size": 50.0}, "ωB97M-V against r²SCAN+rVV10": {"on_each_member's_sign": {"agree": 2, "disagree": 0}, "on_each_pair's_order": {"agree": 1, "disagree": 0}, "mean_difference": 0.045, "mean_absolute_difference_as_percent_of_the_mean_size": 2.5, "mean_absolute_difference_in_changes_between_members_as_percent_of_their_mean_size": 90.0}, "CCSD(T) on a cluster against r²SCAN+rVV10": {"on_each_member's_sign": {"agree": 2, "disagree": 0}, "on_each_pair's_order": {"agree": 1, "disagree": 0}, "mean_difference": 0.145, "mean_absolute_difference_as_percent_of_the_mean_size": 8.1, "mean_absolute_difference_in_changes_between_members_as_percent_of_their_mean_size": 70.0}, "RPBE against r²SCAN+rVV10": {"on_each_member's_sign": {"agree": 2, "disagree": 0}, "on_each_pair's_order": {"agree": 0, "disagree": 1}, "mean_difference": -0.255, "mean_absolute_difference_as_percent_of_the_mean_size": 14.2, "mean_absolute_difference_in_changes_between_members_as_percent_of_their_mean_size": 150.0}}}, {"quantity": "the largest rise on the whole way from the reactants to the products, any desorption included, in eV", "methods_and_checks": ["Plane-wave PAW DFT on slabs in the DFT code, with no zero-point terms. A learned potential proposed the structures, r²SCAN+rVV10 converged them, and any other method is a single point on those. This sort of step hasn't been checked against measurements. Where 17 of our saddles' energies from the gas were set against experiments, mostly for small molecules on silicon and metals, r²SCAN+rVV10 was off by 0.38 eV on average (70% of their mean size), and too low in 16. On the same structures the error was 0.30 eV (55%) in rev-vdW-DF2, 0.28 eV (51%) in RPBE. RPBE has no dispersion term, so can put a state that dispersion binds, as it does a large adsorbed molecule, far too high. The methods' agreement is therefore also counted without it. A value “on a cluster” is a hybrid's on the slab, corrected to the named method on a cluster that is cut from it, and so isn't independent of that hybrid's."], "members": [{"member": "at a surface Ge atom", "r²SCAN+rVV10": 1.85, "CCSD(T) on a cluster": 2.03, "HSE06-D3(BJ)": 1.85, "rev-vdW-DF2": 1.68, "RPBE": 1.94, "ωB97M-V": 1.94}, {"member": "at a surface Sn atom next to Ge", "note": "Its own record lists a doubt.", "r²SCAN+rVV10": 1.75, "CCSD(T) on a cluster": 1.86, "HSE06-D3(BJ)": 1.74, "rev-vdW-DF2": 1.63, "RPBE": 2.0, "ωB97M-V": 1.75}], "agreement": {"margin": 0.03, "all methods but CCSD(T) on a cluster and RPBE": {"on_each_member's_sign": {"agree": 2, "disagree": 0}, "on_each_pair's_order": {"agree": 1, "disagree": 0}}, "all methods": {"on_each_member's_sign": {"agree": 2, "disagree": 0}, "on_each_pair's_order": {"agree": 0, "disagree": 1}}, "HSE06-D3(BJ) against r²SCAN+rVV10": {"on_each_member's_sign": {"agree": 2, "disagree": 0}, "on_each_pair's_order": {"agree": 1, "disagree": 0}, "mean_difference": -0.005, "mean_absolute_difference_as_percent_of_the_mean_size": 0.3, "mean_absolute_difference_in_changes_between_members_as_percent_of_their_mean_size": 10.0}, "rev-vdW-DF2 against r²SCAN+rVV10": {"on_each_member's_sign": {"agree": 2, "disagree": 0}, "on_each_pair's_order": {"agree": 1, "disagree": 0}, "mean_difference": -0.145, "mean_absolute_difference_as_percent_of_the_mean_size": 8.1, "mean_absolute_difference_in_changes_between_members_as_percent_of_their_mean_size": 50.0}, "ωB97M-V against r²SCAN+rVV10": {"on_each_member's_sign": {"agree": 2, "disagree": 0}, "on_each_pair's_order": {"agree": 1, "disagree": 0}, "mean_difference": 0.045, "mean_absolute_difference_as_percent_of_the_mean_size": 2.5, "mean_absolute_difference_in_changes_between_members_as_percent_of_their_mean_size": 90.0}, "CCSD(T) on a cluster against r²SCAN+rVV10": {"on_each_member's_sign": {"agree": 2, "disagree": 0}, "on_each_pair's_order": {"agree": 1, "disagree": 0}, "mean_difference": 0.145, "mean_absolute_difference_as_percent_of_the_mean_size": 8.1, "mean_absolute_difference_in_changes_between_members_as_percent_of_their_mean_size": 70.0}, "RPBE against r²SCAN+rVV10": {"on_each_member's_sign": {"agree": 2, "disagree": 0}, "on_each_pair's_order": {"agree": 0, "disagree": 1}, "mean_difference": 0.17, "mean_absolute_difference_as_percent_of_the_mean_size": 9.4, "mean_absolute_difference_in_changes_between_members_as_percent_of_their_mean_size": 160.0}}}, {"quantity": "the saddle's energy from the gas, in eV", "methods_and_checks": ["Plane-wave PAW DFT on slabs in the DFT code, with no zero-point terms. A learned potential proposed the structures, r²SCAN+rVV10 converged them, and any other method is a single point on those. This sort of step hasn't been checked against measurements. Where 17 of our saddles' energies from the gas were set against experiments, mostly for small molecules on silicon and metals, r²SCAN+rVV10 was off by 0.38 eV on average (70% of their mean size), and too low in 16. On the same structures the error was 0.30 eV (55%) in rev-vdW-DF2, 0.28 eV (51%) in RPBE. RPBE has no dispersion term, so can put a state that dispersion binds, as it does a large adsorbed molecule, far too high. The methods' agreement is therefore also counted without it. A value “on a cluster” is a hybrid's on the slab, corrected to the named method on a cluster that is cut from it, and so isn't independent of that hybrid's."], "members": [{"member": "at a surface Ge atom", "r²SCAN+rVV10": 1.4, "CCSD(T) on a cluster": 1.42, "HSE06-D3(BJ)": 1.16, "rev-vdW-DF2": 1.25, "RPBE": 1.94, "ωB97M-V": 1.32}, {"member": "at a surface Sn atom next to Ge", "note": "Its own record lists a doubt.", "r²SCAN+rVV10": 1.3, "CCSD(T) on a cluster": 1.25, "HSE06-D3(BJ)": 1.06, "rev-vdW-DF2": 1.19, "RPBE": 2.0, "ωB97M-V": 1.14}], "agreement": {"margin": 0.03, "all methods but CCSD(T) on a cluster and RPBE": {"on_each_member's_sign": {"agree": 2, "disagree": 0}, "on_each_pair's_order": {"agree": 1, "disagree": 0}}, "all methods": {"on_each_member's_sign": {"agree": 2, "disagree": 0}, "on_each_pair's_order": {"agree": 0, "disagree": 1}}, "HSE06-D3(BJ) against r²SCAN+rVV10": {"on_each_member's_sign": {"agree": 2, "disagree": 0}, "on_each_pair's_order": {"agree": 1, "disagree": 0}, "mean_difference": -0.24, "mean_absolute_difference_as_percent_of_the_mean_size": 17.8, "mean_absolute_difference_in_changes_between_members_as_percent_of_their_mean_size": 0.0}, "rev-vdW-DF2 against r²SCAN+rVV10": {"on_each_member's_sign": {"agree": 2, "disagree": 0}, "on_each_pair's_order": {"agree": 1, "disagree": 0}, "mean_difference": -0.13, "mean_absolute_difference_as_percent_of_the_mean_size": 9.6, "mean_absolute_difference_in_changes_between_members_as_percent_of_their_mean_size": 40.0}, "ωB97M-V against r²SCAN+rVV10": {"on_each_member's_sign": {"agree": 2, "disagree": 0}, "on_each_pair's_order": {"agree": 1, "disagree": 0}, "mean_difference": -0.12, "mean_absolute_difference_as_percent_of_the_mean_size": 8.9, "mean_absolute_difference_in_changes_between_members_as_percent_of_their_mean_size": 80.0}, "CCSD(T) on a cluster against r²SCAN+rVV10": {"on_each_member's_sign": {"agree": 2, "disagree": 0}, "on_each_pair's_order": {"agree": 1, "disagree": 0}, "mean_difference": -0.015, "mean_absolute_difference_as_percent_of_the_mean_size": 2.6, "mean_absolute_difference_in_changes_between_members_as_percent_of_their_mean_size": 70.0}, "RPBE against r²SCAN+rVV10": {"on_each_member's_sign": {"agree": 2, "disagree": 0}, "on_each_pair's_order": {"agree": 0, "disagree": 1}, "mean_difference": 0.62, "mean_absolute_difference_as_percent_of_the_mean_size": 45.9, "mean_absolute_difference_in_changes_between_members_as_percent_of_their_mean_size": 160.0}}}, {"quantity": "the adsorption energy, in eV", "methods_and_checks": ["Plane-wave PAW DFT on slabs in the DFT code, with no zero-point terms. A learned potential proposed the structures, r²SCAN+rVV10 converged them, and any other method is a single point on those. This sort of step hasn't been checked against measurements. Where 17 of our saddles' energies from the gas were set against experiments, mostly for small molecules on silicon and metals, r²SCAN+rVV10 was off by 0.38 eV on average (70% of their mean size), and too low in 16. On the same structures the error was 0.30 eV (55%) in rev-vdW-DF2, 0.28 eV (51%) in RPBE. RPBE has no dispersion term, so can put a state that dispersion binds, as it does a large adsorbed molecule, far too high. The methods' agreement is therefore also counted without it. A value “on a cluster” is a hybrid's on the slab, corrected to the named method on a cluster that is cut from it, and so isn't independent of that hybrid's."], "members": [{"member": "at a surface Ge atom", "r²SCAN+rVV10": -0.45, "CCSD(T) on a cluster": -0.61, "HSE06-D3(BJ)": -0.69, "rev-vdW-DF2": -0.42, "RPBE": 0.43, "ωB97M-V": -0.62}, {"member": "at a surface Sn atom next to Ge", "note": "Its own record lists a doubt.", "r²SCAN+rVV10": -0.45, "CCSD(T) on a cluster": -0.61, "HSE06-D3(BJ)": -0.69, "rev-vdW-DF2": -0.43, "RPBE": 0.43, "ωB97M-V": -0.61}], "agreement": {"margin": 0.03, "all methods but CCSD(T) on a cluster and RPBE": {"on_each_member's_sign": {"agree": 2, "disagree": 0}, "on_each_pair's_order": {"agree": 0, "disagree": 0, "too_close_to_tell": 1}}, "all methods": {"on_each_member's_sign": {"agree": 0, "disagree": 2}, "on_each_pair's_order": {"agree": 0, "disagree": 0, "too_close_to_tell": 1}}, "HSE06-D3(BJ) against r²SCAN+rVV10": {"on_each_member's_sign": {"agree": 2, "disagree": 0}, "on_each_pair's_order": {"agree": 0, "disagree": 0, "too_close_to_tell": 1}, "mean_difference": -0.24, "mean_absolute_difference_as_percent_of_the_mean_size": 53.3, "mean_absolute_difference_in_changes_between_members_as_percent_of_their_mean_size": null}, "rev-vdW-DF2 against r²SCAN+rVV10": {"on_each_member's_sign": {"agree": 2, "disagree": 0}, "on_each_pair's_order": {"agree": 0, "disagree": 0, "too_close_to_tell": 1}, "mean_difference": 0.025, "mean_absolute_difference_as_percent_of_the_mean_size": 5.6, "mean_absolute_difference_in_changes_between_members_as_percent_of_their_mean_size": null}, "ωB97M-V against r²SCAN+rVV10": {"on_each_member's_sign": {"agree": 2, "disagree": 0}, "on_each_pair's_order": {"agree": 0, "disagree": 0, "too_close_to_tell": 1}, "mean_difference": -0.165, "mean_absolute_difference_as_percent_of_the_mean_size": 36.7, "mean_absolute_difference_in_changes_between_members_as_percent_of_their_mean_size": null}, "CCSD(T) on a cluster against r²SCAN+rVV10": {"on_each_member's_sign": {"agree": 2, "disagree": 0}, "on_each_pair's_order": {"agree": 0, "disagree": 0, "too_close_to_tell": 1}, "mean_difference": -0.16, "mean_absolute_difference_as_percent_of_the_mean_size": 35.6, "mean_absolute_difference_in_changes_between_members_as_percent_of_their_mean_size": null}, "RPBE against r²SCAN+rVV10": {"on_each_member's_sign": {"agree": 0, "disagree": 2}, "on_each_pair's_order": {"agree": 0, "disagree": 0, "too_close_to_tell": 1}, "mean_difference": 0.88, "mean_absolute_difference_as_percent_of_the_mean_size": 195.6, "mean_absolute_difference_in_changes_between_members_as_percent_of_their_mean_size": null}}}, {"quantity": "the reaction energy, in eV", "methods_and_checks": ["Plane-wave PAW DFT on slabs in the DFT code, with no zero-point terms. A learned potential proposed the structures, r²SCAN+rVV10 converged them, and any other method is a single point on those. This sort of step hasn't been checked against measurements. Where 17 of our saddles' energies from the gas were set against experiments, mostly for small molecules on silicon and metals, r²SCAN+rVV10 was off by 0.38 eV on average (70% of their mean size), and too low in 16. On the same structures the error was 0.30 eV (55%) in rev-vdW-DF2, 0.28 eV (51%) in RPBE. RPBE has no dispersion term, so can put a state that dispersion binds, as it does a large adsorbed molecule, far too high. The methods' agreement is therefore also counted without it. A value “on a cluster” is a hybrid's on the slab, corrected to the named method on a cluster that is cut from it, and so isn't independent of that hybrid's."], "members": [{"member": "at a surface Ge atom", "r²SCAN+rVV10": -0.52, "CCSD(T) on a cluster": -0.64, "HSE06-D3(BJ)": -0.68, "rev-vdW-DF2": -0.54, "RPBE": -0.06, "ωB97M-V": -0.62}, {"member": "at a surface Sn atom next to Ge", "note": "Its own record lists a doubt. In RPBE another of its products lies lower.", "r²SCAN+rVV10": -0.6, "HSE06-D3(BJ)": -0.75, "rev-vdW-DF2": -0.62, "RPBE": -0.19, "ωB97M-V": -0.7}], "agreement": {"margin": 0.03, "all methods but CCSD(T) on a cluster and RPBE": {"on_each_member's_sign": {"agree": 2, "disagree": 0}, "on_each_pair's_order": {"agree": 1, "disagree": 0}}, "all methods": {"on_each_member's_sign": {"agree": 2, "disagree": 0}, "on_each_pair's_order": {"agree": 1, "disagree": 0}}, "HSE06-D3(BJ) against r²SCAN+rVV10": {"on_each_member's_sign": {"agree": 2, "disagree": 0}, "on_each_pair's_order": {"agree": 1, "disagree": 0}, "mean_difference": -0.155, "mean_absolute_difference_as_percent_of_the_mean_size": 27.7, "mean_absolute_difference_in_changes_between_members_as_percent_of_their_mean_size": 12.5}, "rev-vdW-DF2 against r²SCAN+rVV10": {"on_each_member's_sign": {"agree": 2, "disagree": 0}, "on_each_pair's_order": {"agree": 1, "disagree": 0}, "mean_difference": -0.02, "mean_absolute_difference_as_percent_of_the_mean_size": 3.6, "mean_absolute_difference_in_changes_between_members_as_percent_of_their_mean_size": 0.0}, "ωB97M-V against r²SCAN+rVV10": {"on_each_member's_sign": {"agree": 2, "disagree": 0}, "on_each_pair's_order": {"agree": 1, "disagree": 0}, "mean_difference": -0.1, "mean_absolute_difference_as_percent_of_the_mean_size": 17.9, "mean_absolute_difference_in_changes_between_members_as_percent_of_their_mean_size": 0.0}, "RPBE against r²SCAN+rVV10": {"on_each_member's_sign": {"agree": 2, "disagree": 0}, "on_each_pair's_order": {"agree": 1, "disagree": 0}, "mean_difference": 0.435, "mean_absolute_difference_as_percent_of_the_mean_size": 77.7, "mean_absolute_difference_in_changes_between_members_as_percent_of_their_mean_size": 62.5}}}]}